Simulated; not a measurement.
{"material": "amorphous SiO₂/largely crystalline HfO₂ with an oxide layer of Po", "family": "dipole layers between amorphous silica and largely crystalline hafnia", "design": {"dopant": "Po", "codopant": null, "share": 50}, "added_cations_1e14_per_cm2": {"Po": 7.26}, "method": "Learned potentials made this structure. NEP89 quenched the two films, and PET-MAD relaxed them, and then, with every mass set to 25 u, melted the middle of the stack at 5000 K, held it at 3200 K for 4.5 ps, cooled it to 1400 K in 9 ps and then to 100 K, and relaxed it. r²SCAN at 500 eV (PAW, Γ point, dipole correction) then relaxed it for up to 12 steps, towards 0.12 eV/Å. Atoms tagged 0 stayed where the potentials put them, and those tagged 2 moved as one body. The undoped stacks' and crystalline oxides' values were calculated beforehand in the DFT code, with the same PAW files. A threshold shift is the vacuum step of a blank, which is the same stack with a layer of HfO₂, less this stack's.", "check_against_measurements": "This method missed its check: for six elements, differences between mean shifts were 0.32 V off, where 0.25 was allowed and predicting no change gives 0.44. That supports a large change's direction, and not its size. The other quantities are unchecked. No measured shift was compared for Po.", "limits": "There is no silicon channel, gate metal or fixed charge, and the layer was put at the interface by hand. The potentials have no explicit long-range electrostatics. PET-MAD's energies favour large dipoles more than r²SCAN's do, so it probably exaggerates differences between layers. The slab's free faces can set its gap. The melt's height is fixed by an assumed volume for each oxide, which the added thickness mostly repeats.", "note": "This is one small glass. Its step scatters from glass to glass by 0.6 to 1.2 V, depending on the layer, so only the mean of many is a prediction. A state's shares are as the DFT code divides it among the atoms, and another division would give other shares.", "zero_of_the_shifts": "The blank only adds HfO₂ to HfO₂, which should shift nothing, yet its vacuum step lies 0.26 ± 0.05 V from that of the stack with no layer, for an unknown cause. So the zero of these shifts is unsure by about that much, and those from the blank were mostly more negative than the measured ones.", "threshold_shift_of_all_cells_V": {"mean": -0.785, "standard_error": 0.059, "cells": 126, "mean_from_the_stack_with_no_layer": -0.517}, "r2SCAN": {"vacuum_step_hafnia_less_silica_eV": 0.577, "slab_gap_eV": 2.023, "highest_filled_state_shares": {"O": 0.95, "Si": 0.0, "Hf": 0.05, "Po": 0.0}, "lowest_empty_state_shares": {"O": 0.44, "Si": 0.03, "Hf": 0.01, "Po": 0.52}, "threshold_shift_V": -1.552, "largest_force_left_eV_per_angstrom": 0.12, "dopants": {"Po": {"effective_coordination_number": 3.64, "oxygen_bond_angstrom": 2.08, "share_of_its_oxygens_on_Si": 0.36, "share_of_its_oxygens_on_Hf": 0.44}}, "Si_O_Si_bridges": 43, "oxygens_on_one_Si": 11, "O_O_bonds": 0}, "structure_from_the_learned_potentials": {"cell_angstrom": [10.5, 10.5, 30.0], "elements": "O O O O O O Si O Si Si Si O O O O O Si Si Si O O O O O O Si Si Si O O O Si O O O O Si O O O O Si O O O O Si Si O O Si Si O O Si O O O O O Si Si Si Si O O O Si O O O Si O O Hf O O Hf O Hf O O O Hf O Hf O O O O Hf O Hf Hf Hf Hf O O O O O O Hf O O O Hf O Hf O O O O Hf O O Hf Hf O O O Hf O O Hf O Hf O O O Hf Hf O O O Hf Hf O O O O Hf O O O Po O Po Po Po O O O O Po O O O O O Po O Po Po O O O O", "tags": "101110011011010001010010011000100001011110010000100011110011111001010101211122122221221112212111211211222111121122221212211221122111221221112221111111111111111111111111", "positions_angstrom": [[8.323, 5.856, 18.71], [5.072, 6.774, 6.626], [5.592, 4.131, 9.888], [5.605, 9.37, 10.517], [7.615, 7.669, 10.955], [7.881, 7.636, 6.289], [1.552, 8.604, 6.632], [7.475, 4.08, 11.71], [4.492, 5.33, 9.812], [4.148, 9.952, 6.464], [6.467, 0.161, 11.103], [6.348, 1.317, 14.427], [2.979, 3.093, 6.534], [2.607, 3.037, 12.795], [3.766, 5.393, 8.356], [9.77, 1.144, 8.721], [4.413, 2.364, 6.765], [5.978, 3.398, 11.311], [8.202, 1.289, 9.125], [10.144, 1.828, 14.656], [1.189, 4.68, 8.115], [5.832, 3.13, 6.457], [1.474, 8.12, 12.016], [2.469, 7.542, 7.496], [9.342, 5.638, 5.568], [0.933, 6.573, 11.679], [3.286, 4.567, 12.488], [9.357, 4.074, 6.015], [6.7, 7.83, 8.481], [0.802, 9.751, 7.495], [1.101, 6.527, 10.051], [0.252, 5.694, 8.976], [4.373, 0.968, 5.917], [9.897, 6.681, 7.976], [2.63, 5.498, 6.033], [6.95, 10.183, 12.559], [3.447, 0.871, 8.918], [6.018, 1.733, 11.179], [0.661, 9.912, 10.125], [8.158, 2.695, 9.849], [7.905, 7.427, 13.54], [7.42, 2.819, 6.737], [1.883, 1.278, 8.735], [5.163, 6.763, 10.262], [0.444, 3.66, 5.927], [4.423, 2.023, 8.353], [1.805, 4.212, 6.659], [0.62, 0.262, 8.734], [4.925, 3.87, 12.416], [3.784, 10.035, 8.057], [9.432, 7.019, 6.436], [6.34, 7.835, 6.903], [7.409, 9.592, 15.134], [9.706, 4.787, 9.909], [6.29, 7.926, 10.053], [1.675, 5.446, 12.526], [8.34, 2.939, 5.329], [7.462, 1.465, 7.67], [3.338, 4.998, 10.881], [3.439, 0.884, 10.567], [6.086, 2.078, 15.851], [8.7, 7.722, 12.182], [6.395, 10.249, 14.085], [3.541, 6.37, 7.081], [8.438, 3.956, 7.413], [7.71, 0.095, 10.042], [2.795, 9.296, 5.759], [8.868, 3.752, 10.832], [5.598, 9.187, 6.339], [1.256, 0.236, 12.51], [0.24, 7.899, 5.892], [0.591, 9.463, 11.697], [7.733, 3.136, 22.653], [3.966, 5.269, 17.14], [4.806, 8.126, 19.316], [3.725, 5.51, 13.794], [7.732, 10.137, 22.654], [3.894, 1.382, 23.15], [1.167, 1.378, 20.899], [1.229, 6.632, 24.245], [7.776, 1.384, 24.61], [10.261, 6.634, 22.851], [10.26, 3.133, 22.853], [10.112, 4.756, 19.376], [2.524, 4.882, 24.621], [1.229, 3.132, 24.246], [9.019, 1.228, 21.083], [9.472, 4.829, 14.367], [5.815, 6.237, 19.798], [7.776, 4.884, 24.608], [6.483, 3.131, 24.24], [3.604, 4.82, 20.951], [9.146, 4.883, 23.138], [2.274, 3.099, 20.583], [7.709, 4.179, 17.644], [10.122, 1.478, 19.498], [0.083, 1.382, 24.666], [3.885, 10.172, 18.928], [5.065, 3.229, 15.442], [5.337, 1.381, 24.671], [6.042, 3.571, 18.556], [1.828, 8.359, 17.293], [1.229, 10.131, 24.246], [0.082, 4.883, 24.667], [2.483, 6.635, 22.664], [8.884, 3.053, 18.869], [2.053, 6.594, 20.592], [1.087, 4.82, 20.838], [4.971, 1.53, 18.982], [10.259, 10.132, 22.855], [2.828, 8.054, 14.952], [3.723, 1.401, 20.95], [5.007, 10.132, 22.858], [6.483, 6.631, 24.239], [2.524, 1.385, 24.622], [5.336, 8.381, 24.671], [4.487, 4.886, 19.017], [9.146, 1.382, 23.138], [6.667, 8.558, 19.848], [2.481, 3.136, 22.663], [7.734, 6.636, 22.653], [7.696, 6.686, 20.475], [3.557, 3.037, 18.989], [2.524, 8.384, 24.62], [3.896, 8.382, 23.148], [8.893, 8.298, 20.979], [4.915, 5.151, 15.514], [5.336, 4.882, 24.671], [7.775, 8.383, 24.608], [0.602, 6.497, 19.009], [2.442, 10.288, 20.501], [7.812, 10.136, 20.5], [0.082, 8.381, 24.668], [5.007, 3.132, 22.858], [6.384, 0.905, 20.079], [6.483, 10.131, 24.24], [9.147, 8.382, 23.138], [0.89, 3.106, 19.016], [4.85, 8.241, 17.307], [8.948, 5.126, 21.013], [5.008, 6.631, 22.856], [3.894, 4.882, 23.15], [2.481, 10.138, 22.664], [6.825, 5.379, 16.189], [2.244, 0.896, 15.826], [4.114, 7.782, 13.459], [4.875, 9.663, 14.134], [1.724, 1.914, 11.412], [3.376, 9.45, 16.515], [0.194, 8.633, 18.538], [7.608, 2.718, 16.12], [5.536, 7.025, 14.659], [9.838, 6.574, 12.008], [1.211, 8.546, 20.355], [0.852, 2.134, 16.393], [3.358, 6.673, 19.148], [9.559, 9.13, 12.106], [9.812, 3.046, 11.978], [1.613, 3.775, 15.572], [1.104, 0.069, 18.775], [7.593, 7.55, 15.573], [3.672, 8.492, 21.019], [8.704, 3.01, 13.966], [0.4, 5.591, 15.658], [5.538, 1.164, 17.056], [9.002, 10.366, 18.88], [9.62, 7.308, 15.897], [9.91, 4.564, 17.083]]}, "structure_after_r2SCAN": {"cell_angstrom": [10.5, 10.5, 30.0], "elements": "O O O O O O Si O Si Si Si O O O O O Si Si Si O O O O O O Si Si Si O O O Si O O O O Si O O O O Si O O O O Si Si O O Si Si O O Si O O O O O Si Si Si Si O O O Si O O O Si O O Hf O O Hf O Hf O O O Hf O Hf O O O O Hf O Hf Hf Hf Hf O O O O O O Hf O O O Hf O Hf O O O O Hf O O Hf Hf O O O Hf O O Hf O Hf O O O Hf Hf O O O Hf Hf O O O O Hf O O O Po O Po Po Po O O O O Po O O O O O Po O Po Po O O O O", "tags": "101110011011010001010010011000100001011110010000100011110011111001010101211122122221221112212111211211222111121122221212211221122111221221112221111111111111111111111111", "positions_angstrom": [[8.382, 6.145, 18.595], [5.072, 6.774, 6.626], [5.646, 4.165, 9.871], [5.597, 9.377, 10.527], [7.602, 7.698, 10.982], [7.881, 7.636, 6.289], [1.552, 8.604, 6.632], [7.528, 4.062, 11.712], [4.51, 5.33, 9.807], [4.148, 9.952, 6.464], [6.47, 0.184, 11.076], [6.552, 1.499, 14.352], [2.979, 3.093, 6.534], [2.602, 3.108, 12.795], [3.766, 5.393, 8.356], [9.77, 1.144, 8.721], [4.413, 2.364, 6.765], [6.022, 3.418, 11.3], [8.202, 1.289, 9.125], [10.487, 2.121, 14.761], [1.189, 4.68, 8.115], [5.832, 3.13, 6.457], [1.498, 8.19, 11.981], [2.469, 7.542, 7.496], [9.342, 5.638, 5.568], [0.961, 6.641, 11.648], [3.32, 4.632, 12.473], [9.357, 4.074, 6.015], [6.7, 7.83, 8.481], [0.802, 9.751, 7.495], [1.12, 6.546, 10.019], [0.252, 5.694, 8.976], [4.373, 0.968, 5.917], [9.897, 6.681, 7.976], [2.63, 5.498, 6.033], [7.04, 10.263, 12.507], [3.447, 0.871, 8.918], [6.02, 1.754, 11.12], [0.665, 9.928, 10.12], [8.186, 2.69, 9.849], [7.991, 7.46, 13.582], [7.42, 2.819, 6.737], [1.883, 1.278, 8.735], [5.154, 6.776, 10.26], [0.444, 3.66, 5.927], [4.423, 2.023, 8.353], [1.805, 4.212, 6.659], [0.62, 0.262, 8.734], [4.949, 3.883, 12.382], [3.784, 10.035, 8.057], [9.432, 7.019, 6.436], [6.34, 7.835, 6.903], [7.551, 9.747, 15.059], [9.708, 4.794, 9.891], [6.288, 7.934, 10.061], [1.72, 5.531, 12.496], [8.34, 2.939, 5.329], [7.462, 1.465, 7.67], [3.338, 4.942, 10.833], [3.441, 0.904, 10.563], [6.27, 2.264, 15.776], [8.715, 7.774, 12.196], [6.523, 10.416, 14.044], [3.541, 6.37, 7.081], [8.438, 3.956, 7.413], [7.69, 0.075, 9.991], [2.795, 9.296, 5.759], [8.912, 3.737, 10.834], [5.598, 9.187, 6.339], [1.23, 0.338, 12.481], [0.24, 7.899, 5.892], [0.598, 9.526, 11.7], [7.838, 3.458, 22.565], [4.213, 5.603, 17.025], [4.915, 8.394, 19.261], [3.833, 5.652, 13.673], [7.837, 10.459, 22.566], [3.999, 1.704, 23.063], [1.255, 1.701, 20.827], [1.334, 6.953, 24.158], [7.881, 1.706, 24.523], [10.366, 6.955, 22.764], [10.365, 3.455, 22.766], [10.228, 5.086, 19.299], [2.628, 5.204, 24.534], [1.334, 3.453, 24.158], [9.084, 1.55, 20.992], [9.748, 5.009, 14.311], [5.925, 6.532, 19.685], [7.881, 5.206, 24.521], [6.588, 3.453, 24.152], [3.718, 5.128, 20.856], [9.251, 5.204, 23.05], [2.386, 3.413, 20.51], [7.806, 4.456, 17.596], [10.2, 1.776, 19.44], [0.188, 1.704, 24.578], [3.927, 10.469, 18.773], [5.265, 3.425, 15.367], [5.442, 1.703, 24.584], [6.136, 3.837, 18.458], [1.884, 8.716, 17.242], [1.334, 10.453, 24.158], [0.187, 5.205, 24.58], [2.588, 6.957, 22.576], [8.998, 3.355, 18.767], [2.148, 6.912, 20.517], [1.196, 5.131, 20.751], [5.047, 1.834, 18.871], [10.364, 10.453, 22.767], [2.868, 8.309, 14.883], [3.822, 1.708, 20.814], [5.112, 10.454, 22.771], [6.588, 6.952, 24.152], [2.629, 1.707, 24.535], [5.441, 8.702, 24.583], [4.59, 5.191, 18.937], [9.251, 1.704, 23.051], [6.73, 8.851, 19.879], [2.586, 3.458, 22.575], [7.839, 6.957, 22.565], [7.801, 7.006, 20.422], [3.633, 3.358, 18.869], [2.629, 8.706, 24.532], [4.001, 8.703, 23.061], [9.022, 8.607, 20.842], [5.054, 5.346, 15.373], [5.441, 5.203, 24.583], [7.88, 8.705, 24.52], [0.679, 6.825, 18.927], [2.52, 10.604, 20.428], [7.883, 10.45, 20.44], [0.187, 8.702, 24.58], [5.112, 3.453, 22.771], [6.44, 1.184, 19.962], [6.588, 10.452, 24.153], [9.252, 8.703, 23.05], [1.003, 3.415, 18.922], [5.021, 8.556, 17.263], [9.054, 5.452, 20.907], [5.113, 6.953, 22.769], [3.999, 5.203, 23.062], [2.586, 10.46, 22.576], [7.037, 5.563, 15.954], [2.708, 1.414, 16.094], [4.158, 8.037, 13.456], [4.982, 9.886, 14.062], [1.753, 1.988, 11.412], [3.492, 9.751, 16.551], [0.252, 8.965, 18.504], [7.793, 2.924, 16.055], [5.576, 7.266, 14.625], [9.861, 6.647, 11.947], [1.299, 8.859, 20.283], [1.206, 2.568, 16.524], [3.439, 6.958, 19.049], [9.572, 9.188, 12.112], [9.928, 3.038, 11.907], [1.924, 4.224, 15.694], [1.175, 0.386, 18.707], [7.655, 7.717, 15.599], [3.763, 8.811, 20.91], [8.982, 3.174, 14.082], [0.541, 5.924, 15.644], [5.712, 1.36, 16.977], [9.083, 10.67, 18.812], [9.681, 7.565, 15.897], [10.065, 4.869, 17.016]]}, "run_times": ["melt and quench of 2 cells with the learned potential PET-MAD, 64 runs (168 atoms): 2,073 to 5,626 s each on 4 vCPUs (AMD EPYC, Intel Xeon).", "r²SCAN relaxation, 128 runs (168 atoms): 518 to 2,267 s each on 16 vCPUs (AMD EPYC, Intel Xeon).", "HSE06 single point, 4 runs (168 atoms): 678 to 897 s each on 16 vCPUs (AMD EPYC)."]}